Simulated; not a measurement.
{"formula": "LuNbO4", "space_group": "P2/c", "property": "point defect", "of": {"defect": "Mg on Lu's site"}, "method": {"name": "r²SCAN supercell at one k-point, searched from several starting structures in PBEsol, relaxed in VASP, given its energies by single points in our DFT code, corrected for its size, and set against HSE06's band edges", "program": "VASP 6.6.1 for the supercells' structures, with our DFT code for their energies, our DFT code for the band edges and the permittivity, and pydefect 0.10.1 for the correction", "known_error": "Twenty-four acceptors' levels were 0.26 eV from measured ones on average, and mostly too deep, and localised holes were up to 0.8 eV too deep; formation energies were 0.5 eV off for Schottky and Frenkel pairs, nearly all in halides, and a like calculation of neutral oxygen vacancies was 0.8 eV off. All those tests but the oxygen vacancies' had VASP's energies for the supercells, and not our DFT code's. The cells weren't relaxed again in our DFT code, which would usually change the energies only slightly. A capture's relaxation and emission peak are more sensitive to that."}, "notes": ["Charges from +3 to −1 were calculated, in a supercell of 96 atoms whose images lie 10.7 Å apart. There, at one mean-value k-point, away from Γ, VASP relaxed 16 defect structures with PBEsol, and then, with r²SCAN, the best at each charge that the defect held. A relaxation stops, often at its first step in the second functional, once it is predicted to gain under 4 meV more in the first or 8 meV in the second, and that gain is counted. One that runs out of steps may have up to 50 meV left. The size correction (after Kumagai and Oba) uses a static permittivity of 15 to 23 by axis.", "This Mg has no valence electron left to give once the defect's charge is −1, so at +3 the further holes are on the host's atoms. Only the nearest neighbours are listed, so longer bonds may be left out. In such a compound of Nb, HSE06's gap may be too wide as well as too narrow, and the levels' depths err with it. The edges' error also passes into the formation energies of charged states, and of those with a shallow or localised carrier.", "The remaining notes are on the crystal's structure and ground state.", "In a wide-gap oxide of Ti, V, Nb, Ta, Mo or W, the gap in r²SCAN is typically 0 to 15% below the measured edge of absorption, by our tests."], "caution": "Some of these results are doubtful; see the notes after them.", "structure": {"cell": {"a": 5.051, "b": 5.358, "c": 5.246, "beta": 95.29}, "sites": [["Lu", "2e", 0, 0.2409, 0.25], ["Nb", "2f", 0.5, 0.7088, 0.25], ["O", "4g", 0.2503, 0.0744, 0.5891], ["O", "4g", 0.2605, 0.4403, 0.9799]], "relaxed_in": "r²SCAN", "starting_structure": "a calculated one from the Materials Project"}, "values": {"host_band_gap_eV": 4.97, "stable_charges": [3, 0, -1], "further_charges_may_be_stable": true, "transition_levels": [{"charges": "+3/0", "above_valence_band_eV": 0.67, "below_conduction_band_eV": 4.3}, {"charges": "0/-1", "above_valence_band_eV": 0.73, "below_conduction_band_eV": 4.24, "kind": "hole localised at the defect"}], "formation_energy_with_fermi_level_at_valence_band_top_eV": {"+3": null, "+2": null, "+1": null, "0": 2.46, "-1": 3.19}, "formation_energy_with_fermi_level_in_mid_gap_eV": 0.7, "growth_for_these_energies": {"favours_the_defect": "most", "chemical_potentials_from_elements_at_0_K_eV": {"Mg": -4.93, "Lu": -8.42}, "in_equilibrium_with": ["O₂ gas at 1000 K and 1 bar", "solid Mg₄Nb₂O₉ from the Materials Project", "solid MgNb₂O₆ from the Materials Project"]}, "unpaired_electrons": {"+3": null, "0": 1, "-1": 0}, "capture_of_a_carrier": {"charge_before": 0, "captures": "electron", "zero_phonon_line_eV": 4.24, "relaxation_energy_eV": 1.25, "mean_phonon_energy_meV": 59, "huang_rhys_factor": 21.2, "classical_barrier_to_nonradiative_capture_eV": 1.78, "emission_peak_if_radiative_eV": 2.99, "emission_width_at_300_K_eV": 0.71}}, "ground_state": {"method": "r²SCAN", "program": "our DFT code", "energy_above_hull_meV_per_atom": 0, "magnetic_order": "none"}, "notes_on_the_results": {"notes": ["Aligned by the mean electrostatic potential, HSE06's valence-band top lies 0.74 eV below r²SCAN's, and its conduction-band bottom 0.44 eV above r²SCAN's, whose gap is 3.80 eV with the supercell's settings. Unless it is said below, a deep level stays put while those edges move, so its depth changes by that edge's shift.", "The formation energies and levels are from single points in our DFT code with r²SCAN, at the same k-point, on the structures that VASP relaxed: the perfect cell's and the defect's at charges of +3, +2, +1 and −1, and also as the trapped hole distorts it. The elements' energies are our DFT code's too, as the chemical potentials are. The structures, the spins, the orbitals that decide which states count and the relaxation that follows a capture are VASP's. So are r²SCAN's own gap and band edges above, and the energy by which the perfect crystal traps a carrier, which therefore compares only roughly with the energies here.", "The level (+3/0) takes more than one electron at once, but a charge between may be stable, so a negative U isn't shown. At the level (0/−1) the hole is localised on a pair of O that were 2.48 Å apart. Its energy is taken from the orbital that it empties, in the distorted cell with that orbital filled, since r²SCAN would spread it out, and moves with the valence-band top from r²SCAN to HSE06.", "At a charge of −1, it has 6 O at 2.14 to 2.32 Å, where Lu had 8 O at 2.27 to 2.41 Å (of which 2 O are now 2.73 Å away). At a charge of +3, it has 6 O at 1.99 to 2.20 Å, where Lu had 8 O at 2.27 to 2.41 Å (of which 2 O are now 2.67 to 2.72 Å away), and lies 0.6 Å off the site, and one O atom has moved 1.4 Å towards the defect's site, and two O have formed a bond of 1.43 Å. At a charge of 0 the defect has the localised hole. It is shared by two O, which close from 2.48 to 2.19 Å and hold 44% and 35% of its orbital.", "At a charge of +1 it or the atoms near it can rearrange, but the best such structure that was found didn't come out stable: it has 7 O at 2.02 to 2.45 Å, where Lu had 8 O at 2.27 to 2.41 Å (of which 1 O is now 2.76 Å away), and lies 0.3 Å off the site, and one O atom has moved 1.6 Å off its site, and two O have formed a bond of 1.50 Å.", "At a charge of 0 the defect can capture an electron from the conduction-band bottom, which frees 4.24 eV. The atoms then move, by 2.9 amu^½ Å in mass-weighted distance, and give 1.25 eV to phonons, so the emission peaks at 2.99 eV. Of that relaxation, 0.27 eV is the correction for the cell's size, mostly for the ions' polarisation beyond it. The motion and its forces are only those within the cell. By the forces that set off that motion, the phonons' mean energy is 59 meV, and so the Huang–Rhys factor is 21. That makes the band 0.64 eV wide at half its height in the cold, and 0.71 eV at 300 K. The two states' parabolas cross 1.8 eV up, which is the classical barrier to capture without light. Any error in HSE06's gap passes into these energies. Stiff modes rule the phonons' mean energy, so the Huang–Rhys factor is a lower bound. The electron is taken from its band's edge, though by this method it first traps itself in this crystal, by 0.54 eV, which would lower the zero-phonon line by as much. In our tests in GaN, this method's emission peaks were 0.15 to 0.9 eV too low.", "By this method a hole also traps itself in the perfect crystal, by 0.40 eV, so no more than the rest of its depth binds it to the defect.", "O₂ is taken as no richer than at 1000 K and 1 bar, and all else is at 0 K. With the Fermi level less than 1.78 eV below the conduction-band bottom its energy is below zero, so it would form until it had pushed the Fermi level back.", "Another form of this crystal is 5 meV per atom lower, so this one may be unstable to a distortion that this supercell can't hold.", "With two or more holes, this defect may have a lower structure than the search found, since two O atoms can then bond, and not every pair was tried. So the values that this is likeliest to change aren't given, and the others are for the structures that were found."]}, "run_times": {"this_property": ["Our DFT code, r²SCAN single point (12 atoms, 72 k-points): 8 s on 4 vCPUs (Intel Xeon).", "Our DFT code, HSE06 single point with band energies (12 atoms, 40 k-points, bands at 3 k-points): 52 s on 16 vCPUs (AMD EPYC).", "Our DFT code, r²SCAN single point with band energies (12 atoms, 160 k-points, bands at 4 k-points): 13 s on 4 vCPUs (Intel Xeon).", "Our DFT code, r²SCAN DFPT Γ-point phonons, permittivity and Born charges with their ground state (12 atoms, 72 k-points, further k-points of its own for the field's response): 25 s on 16 vCPUs (AMD EPYC).", "pydefect, finite-size charge corrections, 26 runs: 2 to 5 s each on 4 vCPUs, summing to 72 s.", "Our DFT code, r²SCAN single point, 6 runs (96 atoms, 1 k-point): from 33 s (charged cell) to 3.9 min (spin-polarised, charged cell) on 4 vCPUs (Intel Xeon), summing to 10 min.", "Our DFT code, r²SCAN single point with band energies (12 atoms, 160 k-points, bands at 18 k-points): 34 s on 4 vCPUs (Intel Xeon).", "Its runs, timed or not, include those on the perfect crystal, and any on an element, but not those behind its hull of competing phases."]}}